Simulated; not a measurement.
{"formula": "Ba2EuNbO6", "space_group": "C2/c", "property": "lattice thermal conductivity", "of": {"temperature_K": 300}, "method": {"name": "the phonons' Boltzmann equation with three-phonon, four-phonon and isotope scattering but none by spins, and wave-like tunnelling between branches, on forces from r²SCAN", "program": "The DFT code, phono3py 4.13 and FourPhonon 1.3, with our own scripts for the force constants", "known_error": "In our test of r²SCAN near 300 K on 7 crystals with such strongly damped phonons, it was typically a factor of 1.4 from the measured value, and mostly too low. None of those was a metal or a magnet, or held hydrogen."}, "notes": ["The crystal is taken as perfectly ordered, and any mixing of its elements on one kind of site, as in a solid solution, would usually lower the conductivity, and greatly if their masses differ widely.", "The conductivity is a mean over directions, for the perfect lattice as it is at 0 K, whether or not that survives to this temperature.", "The force constants were fitted to the forces in 70 randomly displaced supercells, with Born charges found by perturbation theory with PBEsol+U, on the crystal as relaxed in that, with a U of 8.8 eV on Eu.", "The forces are those of the ferromagnetic state that was calculated, at 0 K. Heat that the spins carry is left out, and so is their scattering of phonons. That scattering would lower the lattice's part, above all where the spins are disordered. In our test at 300 K, MnF₂, MnO and MnTe, and NiO and Fe₂O₃ with a U, came out at 0.7 to 1.4 times their measured conductivities, but Cr₂O₃ at 3.4 times.", "The strongest bonds set the cubic forces' share, which says little of a loosely held atom.", "The carriers' medians are weighted by the heat that each mode carries, and that of the free path needn't be the product of the other two. These medians follow whichever modes still carry the heat, so more scattering can raise them.", "Branches are counted from the lowest at each wavevector.", "The phonons' mesh has 350 wavevectors, and a listed mode's share of the heat is that of all its equivalent wavevectors together. The modes nearest Γ also stand for the longer waves that the mesh misses, so their shares, and those of the lowest frequencies, depend on the mesh. The four-phonon rates are sampled at random, so the lifetime and share of a mode that is scattered mostly that way can be far off.", "Tunnelling between branches is in the conductivity, and is left out of the shares of the heat and of the medians.", "An element's sites are numbered in the order in which the structure lists them.", "The heat capacity and the diffusivity too are the vibrations' alone.", "Wavevectors q are in the reciprocal axes of the conventional cell.", "The remaining notes are on the crystal's structure and ground state.", "The crystal's structure is within 0.1 Å of space group C2/m.", "r²SCAN puts Eu's filled 4f levels too high, which narrows the gap of a compound of divalent Eu or closes it, and its volume can be 5% too small. It also binds trivalent Eu too weakly, by about 0.6 eV for each Eu atom beyond its usual error, in our test against measurement.", "Beside the open 4f shell of trivalent Ce, Eu or Yb, the gap in r²SCAN usually opens at the 4f levels, and was 4 to 8 times too narrow in our tests on five oxides.", "r²SCAN can choose the wrong magnetic order, or give one to a crystal that really has none."], "caution": "Some of these results are doubtful; see the notes after them.", "structure": {"cell": {"a": 10.459, "b": 6, "c": 10.416, "beta": 108.93}, "sites": [["Ba", "8f", 0.1231, 0.2493, 0.6243], ["Eu", "4c", 0.25, 0.25, 0], ["Nb", "4e", 0, 0.249, 0.25], ["O", "8f", 0.1007, 0.0141, 0.3802], ["O", "8f", 0.1019, 0.484, 0.3788], ["O", "8f", 0.1428, 0.2468, 0.1606]], "relaxed_in": "r²SCAN", "starting_structure": "a calculated one from the Materials Project"}, "values": {"conductivity_W_per_m_K": 1.4, "conductivity_by_axis_W_per_m_K": {"a": 1.4, "b": 1.4, "c": 1.4}, "isotopically_pure_conductivity_W_per_m_K": 1.4, "conductivity_in_100_nm_grains_W_per_m_K": 1.3, "conductivity_by_axis_within_one_100_nm_grain_W_per_m_K": {"a": 1.3, "b": 1.4, "c": 1.3}, "frequency_below_which_heat_is_carried_in_100_nm_grains_cm-1": {"50%": 81, "90%": 305}, "percent_of_heat_by_the_lowest_three_branches_in_100_nm_grains": 41, "lattice_thermal_diffusivity_mm2_per_s": 0.63, "isochoric_heat_capacity_MJ_per_m3_K": 2.28, "heat_carriers": {"median_free_path_nm": 2.3, "median_speed_km_per_s": 2.1, "median_lifetime_ps": 1.4, "percent_of_heat_capacity_that_carries_half_the_heat": 3.6}, "frequency_below_which_heat_is_carried_cm-1": {"50%": 71, "90%": 298}, "percent_of_heat_by_frequency_cm-1": {"0 to 50": 35, "50 to 100": 24, "100 to 150": 20, "150 to 200": 6, "200 to 250": 3, "250 to 300": 1, "300 to 350": 4, "350 to 400": 2, "over 400": 3}, "percent_of_heat_by_branch": {"1": 10, "2": 19, "3": 17, "4": 2, "5": 2, "6": 2, "7 to 60": 48}, "modes_that_carry_the_most_heat": [{"branch": 3, "at": "q = (0, 0, 1/5)", "equivalent_wavevectors": 2, "frequency_cm-1": 39, "speed_km_per_s": 5.7, "lifetime_ps": 11, "percent_of_heat": 4.9}, {"branch": 3, "at": "q = (0, 1/7, 0)", "equivalent_wavevectors": 2, "frequency_cm-1": 44, "speed_km_per_s": 5.3, "lifetime_ps": 5.2, "percent_of_heat": 2.7}, {"branch": 2, "at": "q = (1/5, 0, 0)", "equivalent_wavevectors": 2, "frequency_cm-1": 19, "speed_km_per_s": 2.8, "lifetime_ps": 22, "percent_of_heat": 2.4}, {"branch": 3, "at": "q = (1/5, 0, 0)", "equivalent_wavevectors": 2, "frequency_cm-1": 38, "speed_km_per_s": 5.5, "lifetime_ps": 5.8, "percent_of_heat": 2.4}, {"branch": 3, "at": "q = (1/5, 0, −1/5)", "equivalent_wavevectors": 2, "frequency_cm-1": 44, "speed_km_per_s": 5.3, "lifetime_ps": 5.5, "percent_of_heat": 2.2}, {"branch": 2, "at": "q = (1/5, 0, −1/5)", "equivalent_wavevectors": 2, "frequency_cm-1": 24, "speed_km_per_s": 2.9, "lifetime_ps": 15, "percent_of_heat": 1.7}, {"branch": 1, "at": "q = (1/5, 1/7, 0)", "equivalent_wavevectors": 4, "frequency_cm-1": 26, "speed_km_per_s": 2.7, "lifetime_ps": 6.1, "percent_of_heat": 1.2}, {"branch": 2, "at": "q = (0, 0, 1/5)", "equivalent_wavevectors": 2, "frequency_cm-1": 22, "speed_km_per_s": 3.1, "lifetime_ps": 9.2, "percent_of_heat": 1.2}], "heat_capacity_weighted_anharmonic_linewidth_percent_of_frequency": 6.4, "cubic_forces_at_classical_thermal_displacements_percent_of_harmonic": 16, "four_phonon_percent_of_heat_carrying_phonons_scattering": 19, "tunnelling_percent_of_conductivity": 35}, "ground_state": {"method": "r²SCAN", "program": "dft", "energy_above_hull_meV_per_atom": 0, "magnetic_order": "ferromagnetic", "kind_of_order_is_decided_in_this_method": false}, "notes_on_the_results": {"notes": ["The conductivity would be 18% higher without four-phonon scattering, and 1% lower in the relaxation-time approximation.", "Our own correction for the longest sound waves, which phono3py's mesh samples poorly, gives 7% of the conductivity.", "The grains' walls are taken to scatter every phonon. The conductivity in grains includes 0.50 W/(m K) of tunnelling, which was calculated again with the walls' scattering added to the modes' widths. The values by axis within one grain include tunnelling.", "Tunnelling isn't calculated again for the mean values without four-phonon scattering and with one isotope of each element, but is held at 0.50 W/(m K).", "By the fitted force constants, the lowest optical mode at Γ is 35 cm⁻¹, with 99% of its kinetic energy on O (44% on O2 and 41% on O1); and the lowest mode of the waves that double the cell, at q = (0, 0, 1/2), is 38 cm⁻¹, moving the atoms mostly along b, with 52% of its kinetic energy on Ba, 22% on O and 20% on Eu. Under 40 cm⁻¹ the fit can be off by tens of cm⁻¹, and can hide a weak instability. A mode can be low because its atoms are heavy, so these shares needn't show which atom is held most loosely. But a separate calculation by frozen waves gave 46 cm⁻¹ for the lowest optical mode at Γ. So at least one of the two calculations is off there, and the conductivity may be too.", "At 300 K its phonons are strongly damped. Heat then also shifts their frequencies, which is left out, and can change the value by a third or more.", "A separate calculation of its harmonic spectrum, by frozen waves, found no imaginary mode at its own wavevectors.", "The remaining notes are on the crystal's structure and ground state.", "The crystal's relaxation began in space group I4/m with 10 atoms in the primitive cell, and didn't keep that symmetry.", "Its Eu has a moment of about 6 μB, which marks it as trivalent, or nearly so. The real trivalent ion has no moment in its ground state, since its orbital moment, which is left out here, cancels its spin. r²SCAN also puts its one empty majority-spin 4f level at or just above the Fermi level, which closes any real gap or makes it far too narrow."]}, "run_times": {"this_property": ["Drawing of randomly displaced supercells: 2 s on 4 vCPUs (AMD EPYC).", "r²SCAN single point, 48 runs (spin-polarised): from 80 s (100 atoms, 3 k-points) to 17 min (100 atoms, 4 k-points) on 4 vCPUs, summing to 3.6 h.", "r²SCAN single point, 8 runs (spin-polarised): from 5 s (100 atoms, 6 k-points) to 8 s (60 atoms, 3×3×3 k-mesh) on one H100 GPU, summing to 52 s.", "r²SCAN single point, 18 runs (spin-polarised): from 36 s (60 atoms, 9 k-points) to 3.3 min (100 atoms, 6 k-points) on 16 vCPUs, summing to 27 min.", "PBEsol+U single point, 4 runs (20 atoms, spin-polarised): from 25 s (24 k-points, light settings) to 81 s (32 k-points) on 4 vCPUs, summing to 3.1 min.", "PBEsol+U search for the lowest filling of the orbitals, 2 runs (20 atoms, 12 k-points, spin-polarised, light settings): 37 s to 4.7 min each on 4 vCPUs (Intel Xeon 6975P-C).", "PBEsol+U relaxation (20 atoms, 32 k-points, spin-polarised, 6 steps): 1.9 min on 4 vCPUs (Intel Xeon 6975P-C).", "PBEsol+U relaxation (20 atoms, 140 k-points, spin-polarised, 2 steps): 6 s on one H100 GPU.", "PBEsol+U single point with band energies (20 atoms, 140 k-points, bands at 146 k-points, spin-polarised): 92 s on 16 vCPUs (Intel Xeon).", "PBEsol+U single point with band energies, 2 runs (20 atoms, 140 k-points, spin-polarised): 4 s (bands at 15 k-points) and 4 s (bands at 52 k-points) on one H100 GPU.", "PBEsol+U DFPT permittivity and Born charges with their ground state (20 atoms, 32 k-points, 144-point k-mesh for the field's response in a reduced basis, spin-polarised): 2.4 min on one H100 GPU.", "phono3py and FourPhonon, phonon Boltzmann transport with three-phonon scattering and randomly sampled four-phonon processes, after a fit of force constants to given forces (20 atoms, 350 three-phonon q-points): 7.1 min on 16 vCPUs (AMD EPYC).", "Together these used 25 vCPU-hours and 3.5 min of an H100."]}}